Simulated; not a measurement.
{"formula": "Sr2ZnBiAs", "space_group": "P2_1/m", "property": "refractive index and optical absorption", "method": {"name": "r²SCAN+rVV10 by independent particles, moved to HSE06's gap, without excitons, local fields, phonons or spin–orbit coupling", "program": "dft", "known_error": "In our tests on 54 crystals with direct gaps over 1.2 eV, it missed the refractive index measured below the gap by 3% on average, while Abbe numbers were about a quarter too high, and absorption near the edge was often only half the measured."}, "notes": ["If p, d or f levels of Bi form a band edge, spin–orbit coupling mixes them, which can shrink the spread between polarisations.", "The onsets share the error of HSE06's gap. In our tests on 56 compounds of Tl, Pb or Bi, HSE06 without spin–orbit coupling missed the measured gap by 0.5 eV on average, and was usually too wide.", "The remaining notes are on the crystal's structure and ground state.", "Without spin–orbit coupling, the gap in r²SCAN+rVV10 of a compound of Pb, Bi or Po can be far wider than the real one, as it is in PbTe and Bi₂Te₃.", "With spin–orbit coupling a gap in r²SCAN+rVV10 is usually too narrow, so it needn't be nearer the real one than the gap without."], "caution": "Some of these results are doubtful; see the notes after them.", "values": {"refractive_index_at_long_wavelengths": 3.32, "electronic_permittivity": 11.0, "refractive_index_at_589_nm": 3.99, "refractive_index_at_589_nm_by_polarisation": {"along b": 3.87, "at 29° from c": 3.92, "at 13° from a": 4.28}, "birefringence_at_long_wavelengths": 0.827, "birefringence_at_589_nm": 0.403, "abbe_number": null, "onset_of_direct_absorption_at_1_per_μm_eV": 0.77, "onset_above_band_gap_eV": 0.12, "onset_of_direct_absorption_at_10_per_μm_eV": 1.71, "direct_absorption_at_589_nm_per_μm": 29, "efficiency_of_an_ideal_solar_cell_0.5_μm_thick_by_direct_absorption_percent": 18.7}, "structure": {"cell": {"a": 7.661, "b": 4.526, "c": 9.464, "beta": 106.24}, "sites": [["Sr", "2e", 0.1942, 0.25, 0.3977], ["Sr", "2e", 0.231, 0.25, 0.9727], ["Zn", "2e", 0.5136, 0.25, 0.7357], ["Bi", "2e", 0.6953, 0.25, 0.302], ["As", "2e", 0.8309, 0.25, 0.823]], "relaxed_in": "r²SCAN+rVV10", "starting_structure": "a calculated one from the Alexandria database"}, "ground_state": {"method": "r²SCAN+rVV10", "program": "dft", "energy_above_hull_meV_per_atom": 29, "magnetic_order": "none"}, "notes_on_the_results": {"notes": ["Every transition is moved up by 0.13 eV, which makes the least direct gap 0.65 eV, as in HSE06. That is also its band gap.", "The transition across r²SCAN+rVV10's least direct gap, at Γ, is allowed: its Kane energy 2|p|²/m is 3.50 eV, as a mean over polarisations.", "Some polarisation reaches 1 per μm at 0.67 eV, and at 1.73 eV all of them do, a spread of 1.06 eV. The first polarisation lies along b and the last at 12° from c, 90° apart.", "Up to 8 eV, the mean ε₂, smoothed by 0.1 eV, has a peak of 14 at 2.5 eV.", "Light of 589 nm lies above the direct gap, so the index there is the real part of a complex one, which we haven't tested and which can change fast with the wavelength. The mean index doesn't rise from 656 nm to 486, where it is 4.16 and 3.45, so it has no Abbe number.", "Sunlight (AM1.5G) offers 61.1 mA/cm² above the band gap of 0.65 eV, of which a film 500 nm thick on a mirror, with no reflection at its front, absorbs 54.4. With only the radiative loss of a perfect absorber with that gap, a film's efficiency would be 18.7%.", "Spin–orbit coupling, which is left out, narrows the least direct gap by 0.18 eV, and may move the onsets by as much."]}, "run_times": {"this_property": ["HSE06 single point with band energies (10 atoms, 50 k-points, bands at 6 k-points): 21 s on 16 vCPUs (AMD EPYC).", "r²SCAN+rVV10 single point with independent-particle optics (10 atoms, 120 k-points, 60-point k-mesh for the optics, 137 bands, k·p interpolation between the k-points): 80 s on 4 vCPUs (AMD EPYC).", "r²SCAN+rVV10 single point with independent-particle optics (10 atoms, 120 k-points, 1 k-point for the optics, 37 empty bands): 20 s on 16 vCPUs (AMD EPYC).", "Together these used 16 vCPU-minutes."]}}